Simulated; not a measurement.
{"formula": "SrZnAsI", "space_group": "R-3m", "property": "effective masses", "method": {"name": "r²SCAN+rVV10 without spin–orbit coupling or phonons, as the bare bands' conductivity masses, averaged over each edge's carriers at 300 K", "program": "The DFT code and BoltzTraP2 26.3.1", "known_error": "In our tests against HSE06 with spin–orbit coupling, r²SCAN's mean masses were 8% off for the electrons of 12 semiconductors and 13% off for the holes of nine, which were mostly too light."}, "notes": ["A carrier's mass is the harmonic mean over directions.", "The distance to the next band is the least at one k-point, among the states within 0.1 eV of the edge.", "Spin–orbit coupling on its heavy atoms can change the masses markedly.", "Spin–orbit coupling splits a degenerate valence top, and can make the holes' density-of-states mass lighter.", "Values are capped at 50 mₑ. A heavier mass is only rough, and the interpolation's noise can make it far too light.", "Coordinates of k are in the reciprocal axes of the conventional cell.", "The remaining notes are on the crystal's structure and ground state.", "With spin–orbit coupling a gap in r²SCAN+rVV10 is usually too narrow, so it needn't be nearer the real one than the gap without."], "caution": "The crystal's structure or ground state is in some doubt; see the notes after the results.", "values": {"electron_mass_mₑ": 0.16, "electron_masses_by_direction_mₑ": {"in the ab plane": 0.1, "along c": "over 50"}, "electron_density_of_states_mass_mₑ": 0.42, "effective_density_of_conduction_states_at_300_K_per_cm3": 6.7e+18, "conduction_bottom_at": "zone-boundary point k = (0, 0, 1.5)", "distance_to_the_next_conduction_band_eV": 1.0, "hole_mass_mₑ": 0.81, "hole_masses_by_direction_mₑ": {"in the ab plane": 0.54, "along c": 50}, "hole_density_of_states_mass_mₑ": 1.8, "effective_density_of_valence_states_at_300_K_per_cm3": 6.3e+19, "valence_top_at": "Γ", "distance_to_the_next_valence_band_eV": 0.0}, "structure": {"cell": {"a": 4.312, "c": 43.943}, "sites": [["Sr", "6c", 0, 0, 0.0811], ["Zn", "6c", 0, 0, 0.3122], ["As", "6c", 0, 0, 0.3705], ["I", "6c", 0, 0, 0.2061]], "relaxed_in": "r²SCAN+rVV10", "starting_structure": "a calculated one from the Alexandria database"}, "ground_state": {"method": "r²SCAN+rVV10", "program": "dft", "energy_above_hull_meV_per_atom": 45, "magnetic_order": "none"}, "notes_on_the_results": {"notes": ["The conduction band comes within 0.02 eV of its bottom at Γ too.", "Electrons, whose edge lies at the zone-boundary point k = (0, 0, 1.5): 0.10 mₑ in the ab plane and 230 along c, with a harmonic mean of 0.16. Their band comes within 0.02 eV of that edge at Γ, where the gap counts as direct. Their density-of-states mass, with all bands and valleys, is 0.42 mₑ. At the edge's own wavevector, the next band lies 1.16 eV higher. Among the states within 0.1 eV of the edge, that vertical distance falls to about 1.00 eV.", "Two bands meet at the valence top, to within 5 meV.", "The remaining notes are on the crystal's structure and ground state.", "At its size, the gap in r²SCAN+rVV10 is typically 20 to 40% too narrow, by our tests, and can be under half the real one."]}, "run_times": {"this_property": ["r²SCAN+rVV10 single point with band energies (8 atoms, 98 k-points, bands at 30 k-points): 17 s on 4 vCPUs (Intel Xeon).", "r²SCAN+rVV10 single point with band energies, 5 runs (8 atoms, 98 k-points): from 10 s (bands at 110 k-points) to 20 s (bands at 320 k-points) on 16 vCPUs (Intel Xeon), summing to 70 s.", "BoltzTraP2, band interpolation and Boltzmann transport (8 atoms, 4 bands, 357 irreducible k-points): 8 s on 4 vCPUs (AMD EPYC).", "Together these used 20 vCPU-minutes."]}}